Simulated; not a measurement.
{"formula": "Ru2HfSi", "space_group": "Fm-3m", "property": "point defect", "of": {"defect": "As on Si's site"}, "method": {"name": "DD-RSH-CAM supercell at one k-point, with the atoms held where r²SCAN left them after a search in PBEsol, and corrected for its size", "program": "VASP 6.6.1, with our DFT code for the band gap and the permittivities, and pydefect 0.10.1 for the correction", "known_error": "Seventeen donors' levels were 0.19 eV from measured ones on average, but the six deeper than 0.1 eV were 0.4 off and the worst 1.7."}, "notes": ["Only the nearest neighbours are listed, so longer bonds may be left out.", "A shallow level's depth isn't the hybrid's own, since the model takes its mass and permittivity from the study in r²SCAN.", "The remaining notes are on the crystal's structure and ground state.", "In an intermetallic compound, boride, carbide or silicide of a transition metal, the gap in r²SCAN can be too wide as well as too narrow."], "caution": "Some of these results are doubtful; see the notes after them.", "structure": {"cell": {"a": 6.146}, "sites": [["Ru", "8c", 0.25, 0.25, 0.25], ["Hf", "4a", 0, 0, 0], ["Si", "4b", 0.5, 0.5, 0.5]], "relaxed_in": "r²SCAN", "starting_structure": "a calculated one from the Open Quantum Materials Database"}, "values": {"host_band_gap_eV": 0.64, "stable_charges": [1, 0], "transition_levels": [{"charges": "+1/0", "above_valence_band_eV": 0.64, "below_conduction_band_eV": 0.0, "kind": "shallow donor"}]}, "ground_state": {"method": "r²SCAN", "program": "our DFT code", "energy_above_hull_meV_per_atom": 0, "magnetic_order": "none"}, "notes_on_the_results": {"notes": ["Charges from +1 to −1 were calculated, in a supercell of 52 atoms whose images lie 9.7 Å apart. There, at one mean-value k-point, away from Γ, VASP relaxed ten defect structures with PBEsol, and then, with r²SCAN, the best at each charge that the defect held. A relaxation stops, often at its first step in the second functional, once it is predicted to gain under 4 meV more in the first or 8 meV in the second, and that gain is counted. One that runs out of steps may have up to 50 meV left. The size correction (after Kumagai and Oba) uses a static permittivity of 54. Across a direct gap of only 0.43 eV that permittivity may be too large, and so the correction too small.", "VASP then ran DD-RSH-CAM on two of the defect's structures and on the perfect cell, with the atoms held. Those are the states that were stable in r²SCAN or might become so, and the hybrid hasn't tested any other charge. The valence-band top is the perfect cell's highest level, moved by r²SCAN's step from its k-point to the true top, and the gap of 0.6 eV is DD-RSH-CAM's by our DFT code. These values leave out spin–orbit coupling, which narrows the ground state's gap by 0.04 eV. DD-RSH-CAM's share of exact exchange falls from 100% at short range to 4% at long range, which is the inverse of the crystal's electronic permittivity, and is half way between at 0.3 Å. Where a band edge is made of d levels whose shell isn't full, DD-RSH-CAM's gap can be far too wide: by 1 to 3 eV in the monoxides from MnO to NiO (Liu et al., 2020, J. Phys.: Condens. Matter 32, 015502). In our tests it is 0.7 eV too wide in TiO₂, whose shell is empty, and in LiCoO₂, whose cobalt has no moment, it is 6.5 eV where HSE06 gives 4.2.", "As the Fermi level rises through the gap, the defect's charge goes from +1 to 0. (+1/0) is shallow: no deeper state of its electron was found, and a hydrogen-like model with a calculated band mass of 0.6 free-electron masses binds it by under 0.01 eV. No negative state was found to be stable in the gap.", "Counting from the valence-band top, the study from r²SCAN's energies, in HSE06's gap of 0.8 eV, has (+1/0) shallow, under 0.01 eV from the conduction-band bottom by a hydrogen-like model.", "At a charge of +1, it has 8 Ru at 2.68 Å and 6 Hf at 3.08 Å, where Si had 8 Ru at 2.66 Å and 6 Hf at 3.07 Å.", "In DD-RSH-CAM some of the charge is in a band at a charge of 0, so that state is left out.", "This method can miss carriers that trap themselves on low-spin Co in its oxides, so it may miss one on Ru here, and a shallow level may in truth be deep. At a charge of −1 the extra electrons spread widely from each of the search's usual starting structures that settled in PBEsol, whose conduction band lies too low. So four distorted starting structures were relaxed again at a k-point where that band lies 0.29 eV higher. None gave a settled structure with those electrons localised in the gap. A DX centre isn't ruled out.", "These further numbers aren't settled. A state at a charge of 0 isn't counted, since some of the charge is in a band. If it is counted, then by DD-RSH-CAM's own states, at +1 and 0, (+1/0) lies 0.01 eV below the conduction-band bottom. The energy of so spread an electron depends on the cell. At its one k-point, the perfect crystal's lowest empty level lies 0.20 eV above the conduction-band bottom, and the electron gains up to 0.08 eV by exchange with itself."]}, "run_times": {"this_property": ["Our DFT code, r²SCAN DFPT permittivity and Born charges with their ground state (4 atoms, 9×9×9 k-mesh, 14×14×14 k-mesh for the density and further k-points of its own for the field's response): 36 s on 4 vCPUs (AMD EPYC).", "Our DFT code, RPA@r²SCAN dielectric matrix at one q-point with its ground state (4 atoms, 2×2×2 k-mesh, 521 empty bands, 150 eV screening cutoff): 8 s on 4 vCPUs (Intel Xeon).", "Our DFT code, DD-RSH-CAM single point (4 atoms, 6×6×6 k-mesh): 13 s on 16 vCPUs (Intel Xeon).", "Our DFT code, r²SCAN single point (4 atoms, 6×6×6 k-mesh): 5 s on 4 vCPUs (Intel Xeon).", "Our DFT code, HSE06 single point (4 atoms, 6×6×6 k-mesh): 8 s on 16 vCPUs (Intel Xeon).", "Our DFT code, r²SCAN single point with band energies (4 atoms, 7×7×7 k-mesh, bands at 4 k-points): 5 s on 4 vCPUs (Intel Xeon).", "Our DFT code, r²SCAN DFPT Γ-point phonons, permittivity and Born charges with their ground state (4 atoms, 9×9×9 k-mesh, 14×14×14 k-mesh for the density and further k-points of its own for the field's response): 35 s on 4 vCPUs (AMD EPYC).", "pydefect, finite-size charge corrections, 10 runs: 2 to 3 s each on 4 vCPUs (AMD EPYC), summing to 22 s.", "Its runs, timed or not, include those on the perfect crystal, and the semilocal search for the defect's structures."]}}